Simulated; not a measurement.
{"material": "Hf0.5Zr0.5O2, as a (001) film at -3% biaxial strain", "series": ["Hf0.5Zr0.5O2, in a cell of 32 formula units, as a (001) film: the strain changes", "Fluorite oxides, in a cell of 32 formula units, as a (001) film at -3% strain: the host changes", "Hf0.5Zr0.5O2, in a cell of 32 formula units, as a film at -3% strain: the film's plane changes"], "method": "Plane-wave PAW DFT in our DFT code, with static nuclei, in a neutral periodic cell of 32 formula units, Hf16Zr16O64. Structures were searched with the learned potential PET-MAD, which also proposed the steps, and relaxed on r²SCAN+rVV10's forces at the k-point (¼, ¼, ¼). Values in r²SCAN, PBEsol and LDA are each relaxed again in that functional, on its own lattice, and HSE06's are single points on the r²SCAN+rVV10 structures. Energies, gaps and charges are taken on four k-points that include Γ, after a search for lower electronic states, which also tries spin in the main method, and in the others if the gap is narrow. A gap is between the last filled and the first empty level there, a defect's included. The smooth cutoff is centred at 570 eV, or 510 eV in HSE06. The film is a bulk cell with no surfaces, whose plane is held at this strain from the same composition's stress-free polar phase (positive is tensile). It can stretch and shear out of that plane. The polar phase's long axis is a, its polar and spacer layers alternate along b, and its polar axis is c. Space groups are those of the pure oxides. The starting state was tested for a plateau by relaxing its atoms further, towards 0.001 eV/Å, and then its cell if they moved, and any fall of over 0.5 meV per formula unit was kept. The reversed states and any minimum on a route weren't tested so. The cations are in one fixed quasi-random arrangement. Coordinations are Hoppe's effective ones, with their weighted bond lengths. Uniform reversal is a climbing elastic band on which the rows of anions along c are held in step, as is the ions' net shift along a and b. The atoms are otherwise free. A barrier is its top over the starting state. That top wasn't tested for a second unstable direction, so a lower way may lie beside it. The polarisation is half the charge that a reversal moves along c, by Berry phases. Those phases, and the images' and the reversed state's energies, are at (¼, ¼, ¼). The steepest slope is the field along c at which the band's own path would run downhill throughout. Nothing is relaxed in a field, so it only estimates the intrinsic coercive field. Real films switch by nuclei and moving walls, at lower fields. The free path holds no atoms, and its barrier depends on the cell's size. It was searched with PET-MAD, on which its way between the saddles rests. The other methods have only the saddle that is highest in the main one.", "known_errors": ["The checks against measurements give mean differences, for r²SCAN+rVV10 unless another method is named. Our marks were set beforehand. A value's is in brackets, and changes between compositions or stresses have to be within 50% of their size, with 80% going the right way.", "The polarisation by the tetragonal route, against spontaneous ones inferred from Y-doped HfO2 films: 12% off on 3 values (mark 20%). This met our marks.", "That polarisation, against √3 times the remanent one of (111) HfO2 films with Ce, Y or Zr: 2.1 times as large on 5 values (mark 20%); the changes are 46% off; 2 of 2 go the right way. This missed our marks. A remanent value counts only the part of a film that is polar and switches.", "The steepest slope of a uniform reversal's energy against its polarisation, on the route where it's least, against the coercive fields along c of (111) HfO2 films with Ce, Y or Zr: 7.7 times as large on 5 values (mark 50%). This missed our marks. Films switch by nuclei and moving walls.", "Barriers have no measured values. Other dopants weren't checked, nor the effects of vacancies or strain.", "VASP's r²SCAN+rVV10 differs by 4% on 22 barriers (of 74 meV per formula unit on average).", "In undoped crystals, on 24 barriers (of 106 meV per formula unit on average), the differences from the RPA are 5% for r²SCAN+rVV10, 7% for r²SCAN, 5% for PBEsol, 9% for LDA and 12% for HSE06.", "The free path is searched twice, the second time harder, and the lower sound one is kept. ", "Our DFT code warns that the Berry phases' mesh is coarse, but 2×2×4 k-points changed 15 polarisations by 0.3% at most.", "Another quasi-random arrangement of the dopants changed 48 uniform barriers by 11% on average, and 37 meV per formula unit at most."], "doubts": ["Some of these results are doubtful; see the notes after them."], "starting_state": {"r²SCAN+rVV10": {"a_b_c_A": [5.093, 4.889, 5.169], "volume_per_cation_site_A3": 32.17, "by_element": {"Hf": {"coordination": 6.8, "bond_A": 2.109, "bader_charge_e": 2.72}, "Zr": {"coordination": 6.8, "bond_A": 2.12, "bader_charge_e": 2.68}, "O": {"coordination": 3.4, "bond_A": 2.112, "bader_charge_e": -1.35}}, "mean_anion_shifts_from_fluorite_A": {"tetragonal_along_a": 0.339, "polar_along_c": 0.311, "antipolar_along_c": 0.312}, "mean_stress_in_the_plane_GPa": -15.9}, "gap_eV": {"r²SCAN+rVV10": 4.51, "HSE06": 5.65}}, "uniform_reversal": {"by the tetragonal structure": {"motion": "The threefold oxygens go back through their fluorite sites, and the same layers end polar.", "barrier_meV_per_formula_unit": {"r²SCAN+rVV10": 68.5, "r²SCAN": 67.9, "PBEsol": 62.3, "LDA": 57.2, "HSE06": 61.7}, "polarisation_uC_per_cm2": {"r²SCAN+rVV10": 63.9, "r²SCAN": 62.4, "PBEsol": 63.9, "LDA": 64.9}, "steepest_slope_as_a_field_there_and_back_MV_per_cm": {"r²SCAN+rVV10": [16.7, 16.7], "r²SCAN": [16.7, 16.5], "PBEsol": [15.4, 15.4], "LDA": [15.4, 15.4]}, "reversed_state's_energy_meV_per_formula_unit": {"r²SCAN+rVV10": -0.1, "r²SCAN": -0.1, "PBEsol": -0.1, "LDA": -0.1}, "r²SCAN+rVV10": {"tetragonal_minimum": "yes", "anions'_mean_travel_against_the_cations_A": 0.622, "effective_charge_of_an_anion_over_that_travel_e": -2.06, "images": {"charge_switched_uC_per_cm2": [0.0, 8.1, 16.0, 24.4, 33.0, 46.6, 63.9, 81.3, 95.0, 103.5, 111.9, 119.8, 127.9], "energy_meV_per_formula_unit": [0.0, 10.9, 36.2, 60.0, 68.5, 55.2, 40.5, 55.1, 68.5, 60.0, 36.3, 11.0, -0.1], "largest_force_left_eV_per_A": 0.03}}, "top": {"r²SCAN+rVV10": {"a_b_c_A": [5.093, 4.889, 5.167], "angles_deg": [89.9, 90.1, 90.0], "volume_per_cation_site_A3": 32.16, "by_element": {"Hf": {"coordination": 6.6, "bond_A": 2.105, "bader_charge_e": 2.73}, "Zr": {"coordination": 6.6, "bond_A": 2.12, "bader_charge_e": 2.69}, "O": {"coordination": 3.3, "bond_A": 2.112, "bader_charge_e": -1.36}}, "mean_anion_shifts_from_fluorite_A": {"tetragonal_along_a": 0.269, "polar_along_c": 0.138, "antipolar_along_c": 0.097}, "mean_stress_in_the_plane_GPa": -16.7}, "gap_eV": {"r²SCAN+rVV10": 4.76, "HSE06": 5.94}}}, "with the layers changing roles": {"motion": "The spacer layers turn polar as the polar ones turn into spacers. Halfway is the Pbcn structure, or the tetragonal one where the antipolar shift vanishes.", "barrier_meV_per_formula_unit": {"r²SCAN+rVV10": 68.5, "r²SCAN": 67.9, "PBEsol": 62.3, "LDA": 57.2, "HSE06": 61.7}, "polarisation_uC_per_cm2": {"r²SCAN+rVV10": 63.9, "r²SCAN": 62.4, "PBEsol": 63.9, "LDA": 64.9}, "steepest_slope_as_a_field_there_and_back_MV_per_cm": {"r²SCAN+rVV10": [16.9, 16.8], "r²SCAN": [16.5, 16.5], "PBEsol": [16.4, 16.2], "LDA": [15.5, 15.4]}, "reversed_state's_energy_meV_per_formula_unit": {"r²SCAN+rVV10": 0.0, "r²SCAN": 0.0, "PBEsol": 0.0, "LDA": -0.1}, "antipolar_shift_near_halfway_A": {"r²SCAN+rVV10": 0.0, "r²SCAN": 0.0, "PBEsol": 0.0, "LDA": 0.0}, "r²SCAN+rVV10": {"anions'_mean_travel_against_the_cations_A": 0.622, "effective_charge_of_an_anion_over_that_travel_e": -2.06, "images": {"charge_switched_uC_per_cm2": [0.0, 10.2, 18.8, 26.1, 33.0, 46.4, 65.1, 82.3, 95.0, 101.7, 109.1, 117.7, 127.8], "energy_meV_per_formula_unit": [0.0, 16.8, 45.4, 63.2, 68.5, 55.5, 40.7, 56.6, 68.4, 63.3, 45.5, 17.0, 0.0], "largest_force_left_eV_per_A": 0.03}}, "top": {"r²SCAN+rVV10": {"a_b_c_A": [5.093, 4.889, 5.166], "angles_deg": [89.9, 90.2, 90.0], "volume_per_cation_site_A3": 32.16, "by_element": {"Hf": {"coordination": 6.6, "bond_A": 2.105, "bader_charge_e": 2.73}, "Zr": {"coordination": 6.6, "bond_A": 2.12, "bader_charge_e": 2.69}, "O": {"coordination": 3.3, "bond_A": 2.112, "bader_charge_e": -1.36}}, "mean_anion_shifts_from_fluorite_A": {"tetragonal_along_a": 0.269, "polar_along_c": 0.138, "antipolar_along_c": 0.097}, "mean_stress_in_the_plane_GPa": -16.7}, "gap_eV": {"r²SCAN+rVV10": 4.77, "HSE06": 5.94}}}, "across the cation planes": {"motion": "The threefold oxygens go on through a plane of cations, by the Pbcm structure. That moves charge the opposite way to the other two routes.", "barrier_meV_per_formula_unit": {"r²SCAN+rVV10": 109.3, "r²SCAN": 118.2, "PBEsol": 110.4, "LDA": 111.2, "HSE06": 130.0}, "polarisation_uC_per_cm2": {"r²SCAN+rVV10": 64.8, "r²SCAN": 65.7, "PBEsol": 65.1, "LDA": 66.2}, "steepest_slope_as_a_field_there_and_back_MV_per_cm": {"r²SCAN+rVV10": [18.5, 18.6], "r²SCAN": [19.1, 19.1], "PBEsol": [19.2, 19.2], "LDA": [20.3, 20.5]}, "reversed_state's_energy_meV_per_formula_unit": {"r²SCAN+rVV10": -0.1, "r²SCAN": -0.1, "PBEsol": -0.1, "LDA": -0.1}, "r²SCAN+rVV10": {"anions'_mean_travel_against_the_cations_A": 0.67, "effective_charge_of_an_anion_over_that_travel_e": -1.94, "images": {"charge_switched_uC_per_cm2": [0.0, 8.0, 17.7, 27.9, 38.0, 45.0, 56.8, 62.2, 63.1, 64.4, 66.4, 72.3, 83.6, 91.0, 101.5, 111.8, 121.7, 129.6], "energy_meV_per_formula_unit": [0.0, 9.2, 37.1, 74.4, 100.4, 105.9, 90.8, 74.6, 68.1, 70.6, 79.4, 95.1, 108.6, 102.7, 74.8, 36.7, 8.7, -0.1], "largest_force_left_eV_per_A": 0.06}}, "top": {"r²SCAN+rVV10": {"a_b_c_A": [5.093, 4.889, 5.157], "volume_per_cation_site_A3": 32.1, "by_element": {"Hf": {"coordination": 6.2, "bond_A": 2.094, "bader_charge_e": 2.71}, "Zr": {"coordination": 6.3, "bond_A": 2.114, "bader_charge_e": 2.67}, "O": {"coordination": 3.1, "bond_A": 2.095, "bader_charge_e": -1.35}}, "mean_anion_shifts_from_fluorite_A": {"tetragonal_along_a": 0.383, "polar_along_c": 0.738, "antipolar_along_c": 0.726}, "mean_stress_in_the_plane_GPa": -10.6}, "gap_eV": {"r²SCAN+rVV10": 4.35, "HSE06": 5.49}}}}, "easiest_uniform_route": {"r²SCAN+rVV10": "by the tetragonal structure or with the layers changing roles (within 2 meV)", "r²SCAN": "by the tetragonal structure or with the layers changing roles (within 2 meV)", "PBEsol": "by the tetragonal structure or with the layers changing roles (within 2 meV)", "LDA": "by the tetragonal structure or with the layers changing roles (within 2 meV)", "HSE06": "by the tetragonal structure or with the layers changing roles (within 2 meV)"}, "lowest_free_path_found": {"search": "PET-MAD relaxed 14 paths, towards 3 reversed states. The one that was kept, by its r²SCAN+rVV10 top, began as the route across the cation planes, taken by single rows of oxygen. It has 6 high summits in PET-MAD, of which r²SCAN+rVV10 refined 1.", "barrier_meV_per_formula_unit": {"r²SCAN+rVV10": 26.4, "r²SCAN": 25.9, "PBEsol": 24.4, "LDA": 28.2, "HSE06": 28.7}, "PET-MAD": {"deepest_well_on_the_way_under_both_polar_states_meV_per_formula_unit": 47}, "r²SCAN+rVV10": {"barrier_eV_per_cell": 0.84, "barrier_over_the_lowest_uniform_one": 0.39, "rows_of_oxygen_at_the_top": {"under a fifth of the way": 4, "on their way": 4, "over four fifths of the way": 0}}, "top": {"r²SCAN+rVV10": {"a_b_c_A": [5.093, 4.889, 5.194], "angles_deg": [92.2, 90.0, 90.0], "volume_per_cation_site_A3": 32.31, "by_element": {"Hf": {"coordination": 6.6, "bond_A": 2.104, "bader_charge_e": 2.71}, "Zr": {"coordination": 6.6, "bond_A": 2.116, "bader_charge_e": 2.68}, "O": {"coordination": 3.3, "bond_A": 2.106, "bader_charge_e": -1.35}}, "mean_anion_shifts_from_fluorite_A": {"tetragonal_along_a": 0.339, "polar_along_c": 0.434, "antipolar_along_c": 0.438}, "mean_stress_in_the_plane_GPa": -14.6}, "gap_eV": {"r²SCAN+rVV10": 4.55, "HSE06": 5.68}}}, "changes": {"from": "Hf0.5Zr0.5O2, as a (001) film at 0% biaxial strain", "the barrier to uniform reversal by the tetragonal structure, in meV per formula unit": {"r²SCAN+rVV10": 4.0, "r²SCAN": 4.8, "PBEsol": 0.5, "LDA": -3.3, "HSE06": -0.2, "methods_agree_on_the_sign": "no"}, "the barrier to uniform reversal with the layers changing roles, in meV per formula unit": {"r²SCAN+rVV10": 4.1, "r²SCAN": 4.8, "PBEsol": 0.6, "LDA": -3.3, "HSE06": -0.1, "methods_agree_on_the_sign": "no"}, "the barrier to uniform reversal across the cation planes, in meV per formula unit": {"r²SCAN+rVV10": -41.2, "r²SCAN": -46.3, "PBEsol": -44.2, "LDA": -39.4, "HSE06": -53.8, "methods_agree_on_the_sign": "yes"}, "the barrier on the lowest free path found, in meV per formula unit": {"r²SCAN+rVV10": -9.1, "r²SCAN": -10.4, "PBEsol": -8.0, "LDA": -6.5, "HSE06": -10.2, "methods_agree_on_the_sign": "yes"}, "the polarisation that reverses by the tetragonal structure, in μC/cm²": {"r²SCAN+rVV10": 10.1, "r²SCAN": 10.4, "PBEsol": 9.4, "LDA": 8.3, "methods_agree_on_the_sign": "yes"}, "the polarisation that reverses across the cation planes, in μC/cm²": {"r²SCAN+rVV10": -2.5, "r²SCAN": -2.8, "PBEsol": -1.8, "LDA": -0.6, "methods_agree_on_the_sign": "yes"}}, "r²SCAN+rVV10_structure_at_the_top_by_the_tetragonal_structure": {"cell_A": [[10.186, 0.0, 0.0], [0.0, 9.777, 0.0], [-0.027, 0.023, 10.334]], "fractional_positions": {"Hf": "0.0072 0.0038 0.0112; 0.0078 0.0048 0.5104; 0.9914 0.2455 0.7596; 0.0087 0.5063 0.5106; 0.9918 0.7462 0.2604; 0.2581 0.2463 0.5105; 0.2587 0.7461 0.5110; 0.4926 0.2469 0.2610; 0.4911 0.2475 0.7610; 0.5075 0.5041 0.0109; 0.5079 0.5052 0.5104; 0.4925 0.7457 0.2600; 0.7412 0.0049 0.7602; 0.7581 0.2451 0.0099; 0.7569 0.2462 0.5106; 0.7577 0.7462 0.0101", "Zr": "0.9924 0.2472 0.2622; 0.0052 0.5019 0.0116; 0.9927 0.7472 0.7619; 0.2436 0.0023 0.2624; 0.2421 0.0043 0.7613; 0.2559 0.2469 0.0120; 0.2441 0.5028 0.2625; 0.2425 0.5032 0.7620; 0.2552 0.7464 0.0124; 0.5075 0.0045 0.0113; 0.5066 0.0043 0.5111; 0.4926 0.7475 0.7623; 0.7436 0.0031 0.2617; 0.7425 0.5038 0.2612; 0.7424 0.5022 0.7615; 0.7578 0.7468 0.5118", "O": "0.1426 0.1323 0.1394; 0.1082 0.1362 0.3906; 0.1418 0.1376 0.6390; 0.1056 0.1348 0.8892; 0.0921 0.3871 0.1581; 0.1590 0.3909 0.4111; 0.0859 0.3921 0.6605; 0.1588 0.3892 0.9090; 0.1419 0.6335 0.1412; 0.1085 0.6377 0.3897; 0.1434 0.6363 0.6384; 0.1066 0.6339 0.8902; 0.0907 0.8873 0.1576; 0.1608 0.8918 0.4122; 0.0884 0.8917 0.6589; 0.1580 0.8895 0.9082; 0.3937 0.1139 0.1418; 0.3579 0.1163 0.3904; 0.3923 0.1160 0.6403; 0.3572 0.1169 0.8903; 0.3409 0.3590 0.1590; 0.4095 0.3616 0.4078; 0.3375 0.3595 0.6580; 0.4093 0.3628 0.9066; 0.3934 0.6132 0.1407; 0.3587 0.6155 0.3909; 0.3932 0.6150 0.6397; 0.3573 0.6159 0.8915; 0.3406 0.8583 0.1600; 0.4103 0.8602 0.4073; 0.3396 0.8613 0.6572; 0.4080 0.8622 0.9085; 0.6435 0.1374 0.1398; 0.6078 0.1371 0.3899; 0.6422 0.1370 0.6399; 0.6078 0.1360 0.8885; 0.5889 0.3912 0.1596; 0.6596 0.3910 0.4102; 0.5868 0.3907 0.6588; 0.6591 0.3895 0.9106; 0.6424 0.6369 0.1394; 0.6076 0.6362 0.3891; 0.6425 0.6350 0.6393; 0.6073 0.6352 0.8910; 0.5897 0.8908 0.1604; 0.6605 0.8914 0.4105; 0.5901 0.8911 0.6597; 0.6599 0.8895 0.9080; 0.8934 0.1150 0.1399; 0.8580 0.1159 0.3916; 0.8921 0.1124 0.6404; 0.8569 0.1123 0.8907; 0.8406 0.3618 0.1554; 0.9089 0.3619 0.4096; 0.8367 0.3562 0.6603; 0.9091 0.3583 0.9070; 0.8924 0.6156 0.1405; 0.8592 0.6159 0.3903; 0.8933 0.6128 0.6405; 0.8563 0.6140 0.8912; 0.8398 0.8601 0.1573; 0.9108 0.8627 0.4058; 0.8389 0.8598 0.6600; 0.9102 0.8586 0.9110"}}, "notes_on_the_results": {"doubts": ["In PET-MAD the free path passes through a structure 47 meV per formula unit below both polar states. The barrier that is given counts from the start, and the climb out of that structure is larger."]}, "run_times": ["tighter r²SCAN+rVV10 relaxations of the phases in our DFT code, 7 runs (96 atoms): 64 to 160 s each on 8 vCPUs (AMD EPYC, Intel Xeon).", "one route's r²SCAN+rVV10 relaxations and elastic bands in our DFT code, with starts and steps from PET-MAD, 3 runs (96 atoms): 689 to 2,182 s each on 4 vCPUs (AMD EPYC).", "a search for paths with PET-MAD, and its r²SCAN+rVV10 saddles in our DFT code (96 atoms): 761 s on 8 vCPUs (AMD EPYC).", "a search for paths with PET-MAD, and its r²SCAN+rVV10 saddles in our DFT code (96 atoms): 826 s on 16 vCPUs (AMD EPYC).", "r²SCAN+rVV10 single points in our DFT code, with a search for lower electronic states and Bader charges (96 atoms): 606 s on 16 vCPUs (AMD EPYC).", "the phases, bands and saddle relaxed again in r²SCAN, in our DFT code, with steps from PET-MAD (96 atoms): 1,767 s on 8 vCPUs (AMD EPYC).", "tighter r²SCAN relaxations of the phases in our DFT code (96 atoms): 601 s on 8 vCPUs (Intel Xeon).", "r²SCAN single points in our DFT code, with a search for lower electronic states (96 atoms): 345 s on 16 vCPUs (AMD EPYC).", "the phases, bands and saddle relaxed again in PBEsol, in our DFT code, with steps from PET-MAD (96 atoms): 896 s on 8 vCPUs (AMD EPYC).", "tighter PBEsol relaxations of the phases in our DFT code (96 atoms): 293 s on 8 vCPUs (AMD EPYC).", "PBEsol single points in our DFT code, with a search for lower electronic states (96 atoms): 74 s on 16 vCPUs (AMD EPYC).", "the phases, bands and saddle relaxed again in LDA, in our DFT code, with steps from PET-MAD (96 atoms): 1,620 s on 8 vCPUs (AMD EPYC).", "tighter LDA relaxations of the phases in our DFT code (96 atoms): 308 s on 8 vCPUs (AMD EPYC).", "LDA single points in our DFT code, with a search for lower electronic states (96 atoms): 102 s on 16 vCPUs (AMD EPYC).", "HSE06 single points in our DFT code, with a search for lower electronic states (96 atoms): 82 s on one H200.", "r²SCAN+rVV10 single points in our DFT code, with a search for lower electronic states and Berry phases (96 atoms): 1,245 s on 16 vCPUs (AMD EPYC).", "r²SCAN single points in our DFT code, with a search for lower electronic states and Berry phases (96 atoms): 930 s on 16 vCPUs (AMD EPYC).", "PBEsol single points in our DFT code, with a search for lower electronic states and Berry phases (96 atoms): 217 s on 16 vCPUs (AMD EPYC).", "LDA single points in our DFT code, with a search for lower electronic states and Berry phases (96 atoms): 244 s on 16 vCPUs (AMD EPYC)."]}